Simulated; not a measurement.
{"formula": "ZnTe", "space_group": "F-43m", "property": "the optical frequencies, with the atoms that move in each", "method": {"name": "lattice dynamics at Γ, starting from the crystal as relaxed in BEEF-vdW", "program": "VASP 6.6.1", "run_in": "BEEF-vdW", "as_run": ["VASP calculated the vibrations at Γ from displacements in BEEF-vdW, for the relaxed crystal."], "in_general": "The harmonic frequencies at the zone centre of the primitive cell are calculated in the ground state's own method and magnetic order, for a metal or an insulator. They leave out the longitudinal shift, anharmonicity and the rest of the zone, so they can't show that a crystal is stable. Against 15 or more crystals' measurements, r²SCAN's and HSE06's highest frequency was typically 2 or 3% off, more if soft. Our DFT code gives the force constants, or VASP the forces on displaced atoms, from which our own scripts take them. The scripts impose the crystal's symmetry and the acoustic sum rule, and find the modes."}, "notes": ["VASP calculated the vibrations at Γ from displacements in BEEF-vdW, for the relaxed crystal."], "structure": {"cell": {"a": 6.231}, "sites": [["Zn", "4a", 0, 0, 0], ["Te", "4c", 0.25, 0.25, 0.25]], "relaxed_in": "BEEF-vdW", "starting_structure": "a measured one from the Crystallography Open Database"}, "values": {"lowest_optical_vibration_at_Γ_in_cm⁻¹": 162, "highest_vibration_at_Γ_without_the_longitudinal_shift_in_cm⁻¹": 162}, "notes_on_the_results": {"notes": ["Optical vibrations at Γ in cm⁻¹: 162 (×3). Its kinetic energy is 66% Zn and 34% Te. In a polar crystal these are the transverse frequencies.", "Each element's frequency in cm⁻¹, if one of its atoms moved in every primitive cell, all in step, with the other atoms held, as a root mean square over sites and directions: Zn 132 and Te 94. The root mean square of all the frequencies at Γ, with the three acoustic ones as zero, is 115 cm⁻¹."]}, "run_times": {"this_calculation": ["VASP, BEEF-vdW forces in one displaced cell for Γ phonons, 2 runs (2 atoms, 7×7×7 k-mesh): 23 to 41 s each on 16 vCPUs (AMD EPYC)."]}}